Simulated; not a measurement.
{"formula": "CaH2", "space_group": "Pnma", "property": "orbital make-up of the electronic states", "method": {"name": "r²SCAN, with Löwdin's projections of the states", "program": "our DFT code", "known_error": "In our tests on 61 crystals, our DFT code and VASP agreed within 0.05 eV on a centre and 1 point on a share nine times in ten, but another choice of orbitals often changes a share by 10 to 60% of itself, and typically moves a centre by 0.1 eV, or by 0.3 for an early metal's d and 0.7 for a metal's p."}, "notes": ["Our DFT code projects the states on free atoms' orbitals, made orthogonal by Löwdin's method, and our own script averages over energy, so counts and shares are approximate.", "A shell's centre is the mean energy of the middle 80% of its filled states, over all its element's atoms, and its marks are the means around their 10% and 90% points. Its count includes its share of the bonds, so a formally empty shell has one too.", "Energies are from the valence-band top, and states are counted down to −12 eV. A shell may have gaps between its marks, so its centre is a mean and needn't be a level. Weight in a distant band can pull a mark far out, and the centre too.", "The shares of the highest filled and the lowest empty state are means over any states that are degenerate with them. Those within 0.3 eV can differ, since a flatter band nearby can outweigh that state.", "The rest of the states lies in shells that aren't named, such as most elements' outer s, or in no orbital, as between the atoms. Most metals' empty p shells aren't projected on, so their neighbours' counts and shares take in part of that weight.", "The empty d shell of Ca is projected on for the shares, and not for the counts.", "The d shell of Ca is wide enough to take in part of the neighbours' states, so its weight in the filled states can be too high.", "The remaining notes are on the crystal's structure and ground state.", "The gap in r²SCAN is typically 20 to 30% too narrow, by our tests."], "caution": "The crystal's structure or ground state is in some doubt; see the notes after the results.", "values": {"filled_shells": {"H 1s": {"electrons_per_atom": 1.6, "centre_eV": -1.62, "lower_mark_eV": -3.2, "upper_mark_eV": -0.6}}, "shares_within_0.3_eV_of_the_valence_band_top_percent": {"H 1s": 69, "Ca 3d": 29, "the rest": 1}, "shares_within_0.3_eV_of_the_conduction_band_bottom_percent": {"Ca 3d": 82, "H 1s": 2, "the rest": 16}, "shares_of_the_highest_filled_state_percent": {"H 1s": 69, "Ca 3d": 29, "the rest": 1}, "shares_of_the_lowest_empty_state_percent": {"Ca 3d": 81, "H 1s": 1, "the rest": 18}}, "structure": {"cell": {"a": 5.888, "b": 3.555, "c": 6.759}, "sites": [["Ca", "4c", 0.2392, 0.25, 0.1111], ["H", "4c", 0.3557, 0.25, 0.4278], ["H", "4c", 0.4737, 0.25, 0.8238]], "relaxed_in": "r²SCAN", "starting_structure": "a measured one from the Crystallography Open Database"}, "ground_state": {"method": "r²SCAN", "program": "our DFT code", "energy_above_hull_meV_per_atom": 0, "magnetic_order": "none"}, "notes_on_the_results": {"notes": ["The remaining notes are on the crystal's structure and ground state.", "Only estimates put some other structures of this formula higher, so one may still be lower. They rest partly on a stored DFT result in VASP's r²SCAN, shifted by a fit to the scale of our DFT code's r²SCAN, and partly on a structure that a learned potential relaxed, and DFT didn't."]}, "run_times": {"this_property": ["Our DFT code, r²SCAN single point with density of states, 2 runs (12 atoms, 140 k-points, 1,280-point k-mesh for the density of states): 9 s each on 16 vCPUs (AMD EPYC).", "Of these, the runs added for the analysis of the shells (methods run: r²SCAN) used 2.4 vCPU-minutes.", "Of these, the runs added for the analysis of the band edges (methods run: r²SCAN) used 2.4 vCPU-minutes.", "A calculation may also rest on runs that weren't added for it."]}}